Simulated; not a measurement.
{"formula": "CuI", "space_group": "P6_3mc", "property": "large polarons", "method": {"name": "r²SCAN+rVV10, by Fröhlich's model and Feynman's solution of it, from the band masses, the Born charges and the vibrations at Γ, with the response to a field in r²SCAN", "program": "dft", "known_error": "In our tests on six simple semiconductors and halides, the electrons' coupling lay within 20% of the value that follows from measurements in five (listed by Devreese, arXiv:cond-mat/0004497) and was half of it in CuCl (whose measured phonon we took from memory), and holes, edges of d or f bands and compounds of Pb, Bi or Po weren't tested."}, "notes": ["Spin–orbit coupling is left out. Where an edge is made of the levels of I, other than s levels, it can change that carrier's mass severalfold, and the other values change with the mass.", "Masses are in electron masses, at the polar phonons' energy from each band edge, and α is the Fröhlich coupling. The model leaves out short-range forces, which can trap a carrier whatever its α.", "The remaining notes are on the crystal's structure and ground state.", "r²SCAN binds monovalent Cu in halides too weakly against divalent Cu and the metal, by 0.3 to 0.5 eV for each Cu atom in our tests against measurement. So it makes the real CuCl, CuBr and CuI unstable, and halides with less Cu too stable.", "r²SCAN+rVV10 puts Cu's and Ag's filled d levels too high, so such a compound's gap is typically 1 to 2 eV too narrow, and can close.", "With spin–orbit coupling a gap in r²SCAN+rVV10 is usually too narrow, so it needn't be nearer the real one than the gap without."], "caution": "The crystal's structure or ground state is in some doubt; see the notes after the results.", "values": {"electron_frohlich_coupling": 0.304, "electron_polaron_binding_meV": 5.8, "electron_polaron_mass_m_e": 0.19, "hole_frohlich_coupling": 0.665, "hole_polaron_binding_meV": 13, "hole_polaron_mass_m_e": 1.1, "mean_longitudinal_polar_phonon_meV": 19}, "structure": {"cell": {"a": 4.212, "c": 6.958}, "sites": [["Cu", "2b", "1/3", "2/3", 0], ["I", "2b", "1/3", "2/3", 0.3711]], "relaxed_in": "r²SCAN+rVV10", "starting_structure": "a calculated one from the Materials Project"}, "ground_state": {"method": "r²SCAN+rVV10", "program": "dft", "energy_above_hull_meV_per_atom": 28, "magnetic_order": "none"}, "notes_on_the_results": {"notes": ["ε∞ is 5.68 and ε₀ is 6.70, and 1/ε∞ − 1/ε₀, as a mean over directions, is 0.0268. The longitudinal polar modes that screen most lie at about 19 meV.", "Electrons, at Γ: the conductivity mass is 0.18, and α uses ⟨√m⟩² = 0.18. Summed over the polar modes, α is 0.30, and with a mean phonon of 19 meV the length √(ħ/2mω) is 33.5 Å. The polaron is bound by 5.8 meV, and its mass is 0.19.", "Holes, at Γ: the conductivity mass is 0.99, and α uses ⟨√m⟩² = 0.86, over 2 bands. Summed over the polar modes, α is 0.66, and with a mean phonon of 19 meV the length √(ħ/2mω) is 15.3 Å. The polaron is bound by 12.7 meV, and its mass is 1.1. By direction and band, the masses run from about 0.25 to 1.5 or more, so one mass stands for them only roughly.", "The remaining notes are on the crystal's structure and ground state.", "Another structure of this formula, one from the Materials Project in space group P3m1, lies 14 meV per atom below the crystal."]}, "run_times": {"this_property": ["r²SCAN+rVV10 finite-difference Γ-point phonons with their ground state (4 atoms, 196 k-points): 32 s on 4 vCPUs (AMD EPYC).", "r²SCAN DFPT permittivity and Born charges with their ground state (4 atoms, 196 k-points, further k-points of its own for the field's response): 34 s on 4 vCPUs (AMD EPYC).", "r²SCAN+rVV10 single point with band energies (4 atoms, 144 k-points, bands at 42 k-points): 6 s on 4 vCPUs (AMD EPYC).", "Together these used 4.8 vCPU-minutes."]}}